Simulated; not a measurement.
{"formula": "K6CoS4", "space_group": "P6_3mc", "property": "Bader charges", "method": {"name": "r²SCAN+rVV10, with Bader's analysis of the density", "program": "our DFT code", "known_error": "In our tests on over 100 crystals, our DFT code's and VASP's mean charges of an element differed by 0.01 e in the median, and by about 0.3 e at most, in perchlorates, where our DFT code's match a calculation with all the electrons."}, "notes": ["A Bader charge is not an oxidation state: in a salt it's usually smaller, and in an alloy it also counts how the atoms share the space.", "Our own script averages the atoms' charges, and gives any maximum of the density on a bond between two like atoms of a non-metal or metalloid to those atoms.", "The remaining notes are on the crystal's structure and ground state.", "Without a U, the gap in r²SCAN+rVV10 of a compound with moments on an open d shell can be several times too narrow.", "r²SCAN+rVV10 can choose the wrong magnetic order, or give one to a crystal that really has none."], "structure": {"cell": {"a": 9.71, "c": 7.552}, "sites": [["K", "6c", 0.1467, 0.8533, 0], ["K", "6c", 0.472, 0.528, 0.3195], ["Co", "2b", "1/3", "2/3", 0.7046], ["S", "2b", "1/3", "2/3", 0.0177], ["S", "6c", 0.1992, 0.8008, 0.6071]], "relaxed_in": "r²SCAN+rVV10", "starting_structure": "a calculated one from the Materials Project"}, "values": {"mean_charges_e": {"K": 0.78, "Co": 0.88, "S": -1.39}, "mean_basin_volumes_Å3": {"K": 22.0, "Co": 13.4, "S": 38.3}}, "ground_state": {"method": "r²SCAN+rVV10", "program": "our DFT code", "energy_above_hull_meV_per_atom": 0, "magnetic_order": "antiferromagnetic"}, "notes_on_the_results": {"notes": ["The basins leave out 3% of the cell, where the density is under 0.001 electrons per bohr³."]}, "run_times": {"this_property": ["Our DFT code, r²SCAN+rVV10 single point with Bader charges (22 atoms, 80 k-points, spin-polarised): 47 s on 16 vCPUs (AMD EPYC)."]}}